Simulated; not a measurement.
{"material": "Pm-3m NbRh₃(100) on P4/mmm TiAlN₂(001) [rock salt (100)]", "family": "joints between two conductors", "design": {"substrate": "TiAlN2", "film": "NbRh3", "fit": 1}, "method": "One abrupt interface between two stoichiometric slabs in vacuum, at 0 K, with the film strained to the substrate. Indices are on the axes of each space group's standard setting. Each crystal was relaxed beforehand in r²SCAN+rVV10 in VASP. The learned potential PET-MAD ranked its faces and endings, and with D3 chose the arrangement, and but for magnetic metals and some other magnets set the film's thinning and inner displacements and each slab's far face, which DFT holds as they are. r²SCAN+rVV10 in our DFT code (PAW, 480 eV, dipole correction) relaxed up to 6 Å on each side of the interface, and the same atoms of each slab alone, for up to three pairs of endings. The values are those of the pair with the highest work of separation less the cost of its two cuts, which is the potential's less what the bare slabs gain in DFT.", "check_against_measurements": {"summary": "The works were compared with published values for 30 pairs. The 6 pairs of solid elements, whose values rest on estimated surface energies, were 0.27 J/m² off (root mean square), but the 24 of a metal on a carbide, nitride or boride, mostly measured as liquid drops and then raised by 28% (the median by which the solid metals' calculated surface energies exceed their liquids' measured surface tensions), were 1.3 J/m² too high on average, and their differences hardly beat predicting none (1.15 against 1.26 J/m²). The work functions of 41 faces, nearly all of elements, were 0.31 eV off, and 0.11 eV too low on average. Works between other compounds, and the distance, are unchecked. About a fifth of the library was added after this comparison: most of its magnets, ordered alloys and semimetals, every crystal of over 24 atoms, and those with Pr, Nd or a noble gas.", "properties": {"work of separation": {"bar": "missed, with an error in a change of 1.18 J/m², against a bar of 0.45 and 1.44 for predicting no change", "least_change_taken_as_resolved": "1.45 J/m²"}, "contact potential": {"bar": "missed, with an error in a change of 0.41 eV, against a bar of 0.30 and 0.82 for predicting no change", "least_change_taken_as_resolved": "0.45 eV"}}}, "warnings": ["Under this face, TiAlN₂'s ordered cell has planes with unlike shares of Al and Ti, where a random alloy's are alike. So its bare levels and the values belong to this ordering and ending, and needn't be the alloy's.", "TiAlN₂ is a small ordered cell, which stands for a crystal whose mixed atoms are usually disordered.", "Nothing tests how far the two crystals would react in time, or whether this interface could be grown. Other faces, endings or oxygen contents can give very different values."], "substrate": {"formula": "TiAlN2", "space_group": "P4/mmm", "lattice_lengths_A": [2.923, 2.923, 4.207], "face": "(001)", "cells_in_the_ending": 1, "outer_planes_before_relaxing": "TiN, AlN at 2.1 Å", "on_the_relaxed_bare_face": "each element's outermost atom lies at a depth of 0.0 Å for N, 0.0 Å for Ti and 2.1 Å for Al", "bare_work_function_eV": 1.64}, "film": {"formula": "NbRh3", "space_group": "Pm-3m", "lattice_lengths_A": [3.86, 3.86, 3.86], "face": "(100)", "cells_in_the_ending": 1, "outer_planes_before_relaxing": "Rh₂, NbRh at 1.9 Å", "on_the_relaxed_bare_face": "each element's outermost atom lies at a depth of 0.0 Å for Rh and 1.7 Å for Nb", "note": "The lattice lengths are the unstrained crystal's, and the bare levels the strained film's.", "bare_work_function_eV": 4.67}, "fit": "5 cells of NbRh₃(100) on 9 of TiAlN₂(001), with [02-1] along [100], in 76.9 Å² and 168 atoms; the film is strained by +1.6% and +1.6% in the plane and −1.5% along its normal", "values": {"work_of_separation_J_per_m2": 3.55, "shortest_distance_across_A": 2.27, "contact_potential_eV": 3.03}, "standard_errors": {}, "definitions": {"work_of_separation_J_per_m2": "The energy to part the interface into two relaxed slabs, with the film still strained.", "shortest_distance_across_A": "The shortest distance between an atom of the substrate and one of the film.", "contact_potential_eV": "The film's work function less the substrate's, on the bare faces that join."}, "search": ["the learned potential PET-MAD, with D3's dispersion, relaxed 32 placings of 4 pairs of endings, and has a work of separation of 3.40 J/m² for this one", "TiAlN₂ ends, before relaxing and in one cell of its face, in TiN, AlN at 2.1 Å", "NbRh₃ ends, before relaxing and in one cell of its face, in Rh₂, NbRh at 1.9 Å", "TiAlN₂'s indices are on its ordered cell's axes, and its (001) is the (100) face of its parent rock salt"], "other_endings": ["in the same DFT with TiAlN₂ ending in AlN, TiN at 2.1 Å, which ranks 0.34 J/m² behind: contact potential +2.10 eV and work of separation 3.21 J/m², with a bare work function of 2.57 eV for TiAlN₂ and Rh–N nearest across (its joined cell's furthest atom, of Al, moved 1.77 Å; less sure, for a rearranged joined cell and the start of a reaction or of mixing)", "in the same DFT with NbRh₃ ending in NbRh, Rh₂ at 1.9 Å, which ranks 0.35 J/m² behind: contact potential +3.21 eV and work of separation 3.20 J/m², with a bare work function of 4.85 eV for NbRh₃ and Rh–N nearest across (its joined cell's furthest atom, of Rh, moved 0.74 Å)"], "bonding": "shortest distance across 2.27 Å (Rh–N, the film's atom first); contacts within 1.17 times their covalent radii and 0.7 Å of both atoms' shortest: Rh–N 5.2 per nm² at 2.27–2.28 Å, Rh–Ti 20.8 per nm² at 2.36–2.76 Å", "structure": {"cell_A": [[8.77, 0.0, 0.0], [0.0, 8.77, 0.0], [0.0, 0.0, 35.84]], "symbols": "Al N Ti N Al N Ti N Al N Ti N Al N Ti N Al N Ti N Al N Ti N Al N Ti N Al N Ti N Al N Ti N Al N Ti N Al N Ti N Al N Ti N Al N Ti N Al N Ti N Al N Ti N Al N Ti N Al N Ti N Al N Ti N Al N Ti N Al N Ti N Al N Ti N Al N Ti N Al N Ti N Al N Ti N Al N Ti N Al N Ti N Al N Ti N Nb Rh Rh Rh Nb Rh Rh Rh Nb Rh Rh Rh Nb Rh Rh Rh Nb Rh Rh Rh Nb Rh Rh Rh Nb Rh Rh Rh Nb Rh Rh Rh Nb Rh Rh Rh Nb Rh Rh Rh Nb Rh Rh Rh Nb Rh Rh Rh Nb Rh Rh Rh Nb Rh Rh Rh Nb Rh Rh Rh", "substrate_atoms": 108, "positions_from_the_learned_potential_A": [[8.77, 0.0, 6.91], [1.46, 1.46, 6.82], [1.46, 1.46, 8.98], [8.77, 8.77, 8.98], [0.0, 0.0, 11.06], [1.46, 1.46, 11.06], [1.46, 1.45, 13.16], [8.77, 8.76, 13.11], [0.01, 8.75, 15.29], [1.45, 1.44, 15.18], [1.53, 1.44, 17.44], [0.03, 8.75, 17.26], [8.77, 2.93, 6.91], [1.46, 4.39, 6.82], [1.46, 4.38, 8.98], [8.77, 2.92, 8.98], [0.0, 2.92, 11.06], [1.46, 4.39, 11.06], [1.45, 4.39, 13.16], [8.77, 2.92, 13.12], [0.01, 2.92, 15.24], [1.44, 4.39, 15.18], [1.44, 4.32, 17.44], [0.01, 2.92, 17.15], [8.77, 5.85, 6.91], [1.46, 7.31, 6.82], [1.46, 7.31, 8.98], [8.77, 5.85, 8.98], [0.0, 5.85, 11.06], [1.46, 7.31, 11.06], [1.45, 7.31, 13.16], [8.77, 5.85, 13.11], [8.76, 5.84, 15.29], [1.44, 7.3, 15.21], [1.49, 7.24, 17.44], [8.76, 5.82, 17.26], [2.92, 0.0, 6.91], [4.38, 1.46, 6.82], [4.38, 1.46, 8.98], [2.92, 8.77, 8.98], [2.92, 0.0, 11.06], [4.39, 1.46, 11.06], [4.39, 1.45, 13.16], [2.93, 8.77, 13.12], [2.93, 0.0, 15.24], [4.41, 1.45, 15.18], [4.41, 1.52, 17.44], [2.93, 0.01, 17.15], [2.92, 2.93, 6.91], [4.38, 4.39, 6.82], [4.38, 4.38, 8.98], [2.92, 2.92, 8.98], [2.92, 2.92, 11.06], [4.39, 4.39, 11.06], [4.39, 4.39, 13.16], [2.92, 2.92, 13.12], [2.93, 2.92, 15.2], [4.4, 4.4, 15.18], [4.32, 4.4, 17.44], [2.92, 2.92, 17.08], [2.92, 5.85, 6.91], [4.38, 7.31, 6.82], [4.38, 7.31, 8.98], [2.92, 5.85, 8.98], [2.92, 5.85, 11.06], [4.39, 7.31, 11.06], [4.39, 7.31, 13.16], [2.92, 5.85, 13.12], [2.92, 5.84, 15.24], [4.4, 7.32, 15.21], [4.36, 7.37, 17.44], [2.92, 5.83, 17.15], [5.85, 0.0, 6.91], [7.3, 1.46, 6.82], [7.31, 1.46, 8.98], [5.85, 8.77, 8.98], [5.85, 0.0, 11.06], [7.31, 1.46, 11.06], [7.31, 1.45, 13.16], [5.85, 8.77, 13.11], [5.87, 0.01, 15.29], [7.32, 1.44, 15.21], [7.38, 1.49, 17.44], [5.86, 0.02, 17.26], [5.85, 2.93, 6.91], [7.3, 4.39, 6.82], [7.31, 4.38, 8.98], [5.85, 2.92, 8.98], [5.85, 2.92, 11.06], [7.31, 4.39, 11.06], [7.31, 4.39, 13.16], [5.85, 2.92, 13.12], [5.84, 2.93, 15.24], [7.3, 4.4, 15.21], [7.24, 4.35, 17.44], [5.84, 2.92, 17.15], [5.85, 5.85, 6.91], [7.3, 7.31, 6.82], [7.31, 7.31, 8.98], [5.85, 5.85, 8.98], [5.85, 5.85, 11.06], [7.31, 7.31, 11.06], [7.31, 7.31, 13.16], [5.85, 5.85, 13.11], [5.84, 5.86, 15.29], [7.31, 7.31, 15.25], [7.31, 7.31, 17.54], [5.82, 5.86, 17.26], [5.55, 2.04, 28.94], [4.67, 8.18, 29.02], [6.43, 0.29, 27.19], [3.8, 1.16, 27.19], [5.55, 2.04, 25.22], [4.67, 8.18, 25.26], [6.43, 0.27, 23.4], [3.79, 1.15, 23.38], [5.59, 1.99, 21.46], [4.74, 8.13, 21.47], [6.32, 0.27, 19.44], [3.78, 1.17, 19.76], [7.31, 7.3, 28.94], [6.43, 4.67, 29.02], [8.18, 5.55, 27.19], [5.55, 6.43, 27.19], [7.3, 7.31, 25.22], [6.43, 4.67, 25.26], [8.18, 5.57, 23.4], [5.57, 6.43, 23.4], [7.31, 7.31, 21.3], [6.48, 4.74, 21.47], [8.3, 5.56, 19.44], [5.57, 6.31, 19.44], [2.05, 0.29, 28.94], [1.17, 6.43, 29.02], [2.92, 7.3, 27.19], [0.29, 8.18, 27.19], [2.04, 0.29, 25.22], [1.17, 6.43, 25.26], [2.92, 7.3, 23.4], [0.27, 8.18, 23.4], [1.98, 0.25, 21.46], [1.1, 6.47, 21.47], [2.92, 7.3, 19.72], [0.28, 8.3, 19.44], [3.8, 5.55, 28.94], [2.92, 2.92, 29.02], [4.67, 3.79, 27.19], [2.04, 4.67, 27.19], [3.8, 5.55, 25.22], [2.92, 2.92, 25.26], [4.69, 3.79, 23.38], [2.04, 4.69, 23.38], [3.85, 5.59, 21.46], [2.92, 2.92, 21.53], [4.67, 3.78, 19.77], [2.06, 4.67, 19.77], [0.29, 3.8, 28.94], [8.18, 1.16, 29.02], [1.16, 2.04, 27.19], [7.3, 2.92, 27.19], [0.29, 3.8, 25.22], [8.18, 1.16, 25.26], [1.15, 2.04, 23.38], [7.3, 2.92, 23.4], [0.25, 3.85, 21.46], [8.13, 1.1, 21.47], [1.17, 2.06, 19.76], [7.31, 2.92, 19.72]], "relaxed_positions_A": [[8.77, 0.0, 6.91], [1.46, 1.46, 6.82], [1.46, 1.46, 8.98], [8.77, 8.77, 8.98], [0.0, 0.0, 11.06], [1.46, 1.46, 11.06], [1.45, 1.45, 13.17], [8.77, 8.76, 13.12], [0.01, 8.75, 15.36], [1.45, 1.44, 15.2], [1.54, 1.45, 17.57], [0.03, 8.75, 17.33], [8.77, 2.93, 6.91], [1.46, 4.39, 6.82], [1.46, 4.38, 8.98], [8.77, 2.92, 8.98], [0.0, 2.92, 11.06], [1.46, 4.39, 11.06], [1.45, 4.39, 13.17], [8.77, 2.92, 13.13], [0.0, 2.92, 15.3], [1.44, 4.4, 15.2], [1.46, 4.31, 17.57], [0.01, 2.92, 17.2], [8.77, 5.85, 6.91], [1.46, 7.31, 6.82], [1.46, 7.31, 8.98], [8.77, 5.85, 8.98], [0.0, 5.85, 11.06], [1.46, 7.31, 11.06], [1.45, 7.3, 13.17], [8.76, 5.85, 13.12], [8.75, 5.83, 15.36], [1.44, 7.3, 15.23], [1.5, 7.23, 17.58], [8.75, 5.82, 17.33], [2.92, 0.0, 6.91], [4.38, 1.46, 6.82], [4.38, 1.46, 8.98], [2.92, 8.77, 8.98], [2.92, 0.0, 11.06], [4.39, 1.46, 11.06], [4.4, 1.45, 13.17], [2.92, 8.76, 13.13], [2.93, 0.0, 15.3], [4.41, 1.45, 15.2], [4.39, 1.54, 17.57], [2.92, 0.01, 17.2], [2.92, 2.93, 6.91], [4.38, 4.39, 6.82], [4.38, 4.38, 8.98], [2.92, 2.92, 8.98], [2.92, 2.92, 11.06], [4.39, 4.39, 11.06], [4.39, 4.39, 13.17], [2.92, 2.92, 13.13], [2.92, 2.92, 15.26], [4.4, 4.41, 15.2], [4.31, 4.39, 17.57], [2.92, 2.92, 17.12], [2.92, 5.85, 6.91], [4.38, 7.31, 6.82], [4.38, 7.31, 8.98], [2.92, 5.85, 8.98], [2.92, 5.85, 11.06], [4.39, 7.31, 11.06], [4.4, 7.31, 13.17], [2.92, 5.85, 13.13], [2.92, 5.84, 15.3], [4.41, 7.32, 15.23], [4.35, 7.39, 17.58], [2.92, 5.83, 17.2], [5.85, 0.0, 6.91], [7.3, 1.46, 6.82], [7.31, 1.46, 8.98], [5.85, 8.77, 8.98], [5.85, 0.0, 11.06], [7.31, 1.46, 11.06], [7.31, 1.45, 13.17], [5.85, 8.77, 13.12], [5.86, 0.01, 15.36], [7.32, 1.44, 15.23], [7.39, 1.5, 17.58], [5.87, 0.03, 17.33], [5.85, 2.93, 6.91], [7.3, 4.39, 6.82], [7.31, 4.38, 8.98], [5.85, 2.92, 8.98], [5.85, 2.92, 11.06], [7.31, 4.39, 11.06], [7.3, 4.4, 13.17], [5.85, 2.92, 13.13], [5.84, 2.93, 15.3], [7.3, 4.41, 15.23], [7.23, 4.35, 17.58], [5.84, 2.92, 17.2], [5.85, 5.85, 6.91], [7.3, 7.31, 6.82], [7.31, 7.31, 8.98], [5.85, 5.85, 8.98], [5.85, 5.85, 11.06], [7.31, 7.31, 11.06], [7.31, 7.31, 13.17], [5.85, 5.85, 13.12], [5.83, 5.86, 15.36], [7.31, 7.31, 15.28], [7.31, 7.31, 17.63], [5.82, 5.87, 17.33], [5.56, 2.04, 29.04], [4.68, 8.18, 29.12], [6.43, 0.29, 27.29], [3.8, 1.17, 27.29], [5.55, 2.05, 25.32], [4.68, 8.18, 25.37], [6.43, 0.29, 23.48], [3.79, 1.15, 23.46], [5.57, 1.99, 21.57], [4.75, 8.13, 21.54], [6.33, 0.26, 19.54], [3.78, 1.14, 19.82], [7.31, 7.31, 29.04], [6.43, 4.67, 29.12], [8.18, 5.55, 27.29], [5.55, 6.43, 27.29], [7.31, 7.31, 25.32], [6.43, 4.67, 25.37], [8.19, 5.55, 23.48], [5.55, 6.43, 23.48], [7.31, 7.31, 21.45], [6.48, 4.75, 21.54], [8.29, 5.58, 19.54], [5.58, 6.33, 19.54], [2.05, 0.29, 29.04], [1.17, 6.43, 29.12], [2.92, 7.3, 27.29], [0.29, 8.18, 27.29], [2.04, 0.29, 25.32], [1.17, 6.43, 25.37], [2.92, 7.31, 23.48], [0.29, 8.18, 23.48], [1.99, 0.27, 21.57], [1.1, 6.48, 21.54], [2.92, 7.31, 19.81], [0.26, 8.29, 19.54], [3.8, 5.55, 29.04], [2.92, 2.92, 29.12], [4.67, 3.8, 27.29], [2.04, 4.67, 27.29], [3.8, 5.55, 25.32], [2.92, 2.92, 25.37], [4.69, 3.79, 23.46], [2.05, 4.69, 23.46], [3.86, 5.57, 21.57], [2.92, 2.92, 21.56], [4.7, 3.78, 19.82], [2.06, 4.7, 19.82], [0.29, 3.8, 29.04], [8.18, 1.17, 29.12], [1.17, 2.04, 27.29], [7.31, 2.92, 27.29], [0.29, 3.8, 25.32], [8.18, 1.16, 25.37], [1.15, 2.05, 23.46], [7.31, 2.92, 23.48], [0.27, 3.86, 21.57], [8.13, 1.1, 21.54], [1.14, 2.06, 19.82], [7.31, 2.92, 19.81]], "largest_force_eV_per_A": 0.078}, "run_times": ["structure search with the learned potential PET-MAD and D3 (168 atoms): 245 s on 16 vCPUs (AMD EPYC).", "r²SCAN+rVV10 relaxation of a slab in our DFT code, 7 runs (60 to 168 atoms): 33 to 551 s each on 16 vCPUs (AMD EPYC, Intel Xeon).", "r²SCAN+rVV10 single point of a slab in our DFT code, 7 runs (60 to 168 atoms): 24 to 536 s each on 16 vCPUs (AMD EPYC, Intel Xeon)."]}